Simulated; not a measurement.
{"formula": "NaTcF6", "space_group": "R-3", "property": "magnetic ground state among collinear orders", "method": {"name": "r²SCAN", "program": "dft", "known_error": "On insulators without a U in our tests, it told rightly whether a magnet has a net moment or is an antiferromagnet in 124 of 135, missed measured ordered moments by 0.4 μB on average, and gave an order to 9 of 22 that really have none. Its competing phases and elements may have used any of our builds. Put on one zero, their energies agreed within 0.13 meV per atom in nine of ten, but about one magnetic run in fifty ended in another state."}, "notes": ["The moments are spins alone, and a site's is that within a sphere whose radius is about 0.4 of its atom's shortest bond. That holds only a third to three quarters of a 4d or 5d ion's spin."], "caution": "Some of these results are doubtful; see the notes after them.", "structure": {"cell": {"a": 5.259, "c": 14.827}, "sites": [["Na", "3a", 0, 0, 0], ["Tc", "3b", 0, 0, 0.5], ["F", "18f", 0.0167, 0.2956, 0.5748]], "relaxed_in": "r²SCAN", "starting_structure": "a calculated one from the Alexandria database"}, "values": {"magnetic_order": "ferromagnetic", "kind_of_order_is_decided_in_this_method": false, "net_moment_μB_per_formula_unit": 2.0, "magnetisation_T": 0.2, "site_moments_μB": {"Tc": 1.1, "F": 0.05}, "list_of_orders": [{"order": "parallel spins", "energy_meV_per_magnetic_atom": 0}, {"order": "spins opposed in 2/3 of the Tc–Tc pairs at 5.26 Å and 1/3 at 5.80 Å", "energy_meV_per_magnetic_atom": 0.7}, {"order": "spins opposed in 2/3 of the Tc–Tc pairs at 5.26 Å and 2/3 at 5.80 Å", "energy_meV_per_magnetic_atom": 1.3}, {"order": "spins opposed in none of the Tc–Tc pairs at 5.26 Å and all at 5.80 Å", "energy_meV_per_magnetic_atom": 1.6}]}, "ground_state": {"method": "r²SCAN", "program": "dft", "energy_above_hull_meV_per_atom": 0}, "notes_on_the_results": {"notes": ["By their coarse meshes of k-points, the list's energies can be several meV off.", "The magnetic order is undecided, since the lowest states are too close to rank with confidence. One of them has opposed spins and no net moment, and the values are for another.", "This is the lowest state found from five collinear starts. The list's distances and energies, per Tc, are from rougher runs with fewer k-points, on the structure relaxed from parallel spins. With the full k-points, and relaxed only where that promised a gain, the best other state lies 0.7 meV per Tc higher. The gap depends on the order: in r²SCAN and on the same k-points, another state, with opposed spins and no net moment, has a gap that is 0.08 eV wider. The list leaves out the state without moments, which lies at +1063.", "Without a U, the gap in r²SCAN of a compound with moments on an open d shell can be several times too narrow."]}}